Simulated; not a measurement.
{"formula": "La3IrZn3", "space_group": "C2/m", "property": "optical response and colour of a metal", "method": {"name": "r²SCAN", "program": "dft", "known_error": "In our tests on 21 metals, its reflectance near 633 nm missed the measured one by 4 percentage points in the median, but by 19 to 28 in copper, TiN and AuAl₂, and in an earlier test by 38 in VN."}, "notes": ["The spectrum is that of independent particles, without local fields or spin–orbit coupling. The free electrons' damping isn't calculated, but taken as 0.1 eV. The transitions between bands are smeared by 0.1 eV, and their lifetimes, which would smooth peaks and dips, are left out.", "A reflectance is a flat surface's at normal incidence, and the colour is that of its mirror reflection in daylight. They and ε are means over polarisations. The film is free-standing and has that mean ε, and the sunlight is AM1.5G. The sphere is far smaller than the wavelength, and a value for a range is a mean over photon energy.", "r²SCAN misplaces the f levels of La, so the transitions from or to them are unreliable.", "The lowest plasmon is taken as the first energy at which ε₁ rises through zero with an ε₂ under 2, or under 5 if that zero is sharp. The strongest peak of energy loss can lie far higher. Over 8 eV ε₁ often grazes zero, so the plasmon can be many eV wide, and another zero could have counted. Its energy hasn't been tested against measurement."], "values": {"unscreened_plasma_energy_of_free_electrons_eV": 2.9, "least_unscreened_plasma_energy_over_polarisations_eV": 2.3, "polarisation_of_plasmon_and_onset": "in the direction in which the crystal conducts best", "lowest_plasmon_eV": 12.24, "interband_onset_eV": null, "reflectance_percent": {"450 nm": 53, "550 nm": 55, "633 nm": 58, "650 nm": 58}, "permittivity_at_633_nm": {"ε1": -4.7, "ε2": 18}, "interband_ε2": {"0.5 eV": 82, "0.75 eV": 55, "1 eV": 38, "1.25 eV": 29, "1.5 eV": 23, "2 eV": 18, "3 eV": 11, "5 eV": 5.7}, "plasmonic_quality_−ε1/ε2_at_633_nm": 0.25, "colour_CIELAB": {"L*": 79, "a*": 1, "b*": 3, "C*": 3}, "sunlight_absorbed_by_an_opaque_piece_percent": 39, "daylight_through_a_10_nm_film_percent": 27, "width_of_hyperbolic_range_eV": 0.0, "absorption_of_a_small_sphere_in_water_um2_per_um3": {"400 to 700 nm": 19, "700 to 1350 nm": 5.5}, "mean_interband_ε2_from_800_to_2500_nm": 42}, "structure": {"cell": {"a": 11.351, "b": 4.034, "c": 15.684, "beta": 106.06}, "sites": [["La", "4i", 0.0181, 0, 0.3894], ["La", "4i", 0.1317, 0, 0.9245], ["La", "4i", 0.2277, 0, 0.2411], ["Ir", "4i", 0.2915, 0, 0.6305], ["Zn", "4i", 0.3192, 0, 0.4647], ["Zn", "4i", 0.4135, 0, 0.9236], ["Zn", "4i", 0.4872, 0, 0.7726]], "relaxed_in": "r²SCAN", "starting_structure": "a calculated one from the Alexandria database"}, "ground_state": {"method": "r²SCAN", "program": "dft", "energy_above_hull_meV_per_atom": 61, "magnetic_order": "none"}, "notes_on_the_results": {"notes": ["The free electrons' plasma energy is 2.90 eV (3.2 along b, 3.1 at 5° from a and 2.3 nearly perpendicular to the ab plane). The plasmon is given for light polarised in the direction in which the crystal conducts best. With the transitions between bands, the lowest plasmon lies at 12.24 eV, where that polarisation's ε₁ rises through zero and ε₂, with the free electrons' part, is 0.68.", "For light polarised in the direction in which the crystal conducts best, the ε₂ of the transitions between bands is already over 1 at 0.3 eV, the lowest energy that is looked at, so no onset is given. A clear window, in which it stays under 1 just above the plasmon, is looked for only where the plasmon lies under 5 eV.", "At 633 nm, depending on the polarisation, the reflectance runs from 53 to 60%, a contrast of 6 points by the unrounded values.", "The absorption of a small sphere of it in water has no strong, clear peak between 0.5 and 5 eV, but rises to 86 μm² per μm³ by 5 eV. The sphere's plasmon needs ε₁ near −3.5 and a small ε₂."]}, "run_times": {"this_property": ["r²SCAN single point with independent-particle optics (14 atoms, 216 k-points, 108-point k-mesh for the optics, 267 bands, k·p interpolation between the k-points): 83 s on 16 vCPUs (AMD EPYC)."]}}